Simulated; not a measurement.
{"series": "Guests as interstitials at the coincidence interface of IrAl(110) with O-terminated α-quartz SiO2(0001)", "what_changes": "the guest", "about": "These values are gathered from the members' own records, and the series may have further members that aren't given here. A pair of members is compared in the methods that have both. The methods disagree on it if two put it in opposite orders, each by more than any stated margin, and it's otherwise too close to tell if one is within that margin. Signs are counted likewise. A percentage is null where the mean size is within the margin. Agreement between methods doesn't show that they're right.", "quantities": [{"quantity": "segregation energy, in eV: the guest's lowest form at the interface less its lowest in the bulk, so negative where it's bound", "methods_and_checks": [{"for": ["H as an interstitial"], "about": "r²SCAN relaxations, from a learned potential's search, with the other methods as single points on those structures, scaled to their own lattices. They're at 0 K, with one guest in a small periodic cell. A guest is kept to its named sort of site, in the bulk too, though it may prefer another. In our tests on 6 cases at interfaces, twice the area moved the lowest segregation energy by 0.04 eV on average (8% of the mean size, and at most 0.11 eV), and the change in the work of separation by 0.07 eV on average (8% of the mean size, and at most 0.18 eV). Harder searches on other potentials found a form over 0.05 eV lower, in the bulk or at the interface, in none of 20 random cases, and on the faces in 4 of 20. None of those tests had a compound wire or SiO2. An added guest in a conducting compound has many forms. Too few measurements could be compared to pass or fail our segregation energies at interfaces. Against the only one, a loosely measured enthalpy at Al's interface with Al₂O₃, r²SCAN bound the guest too weakly, by 57% of the measured size."}, {"for": ["B as an interstitial", "C as an interstitial", "N as an interstitial", "O as an interstitial", "F as an interstitial"], "about": "r²SCAN relaxations, from a learned potential's search, with the other methods as single points on those structures, scaled to their own lattices. They're at 0 K, with one guest in a small periodic cell. A guest is kept to its named sort of site, in the bulk too, though it may prefer another. In our tests on 6 cases at interfaces, twice the area moved the lowest segregation energy by 0.04 eV on average (8% of the mean size, and at most 0.11 eV), and the change in the work of separation by 0.07 eV on average (8% of the mean size, and at most 0.18 eV). Harder searches on other potentials found a form over 0.05 eV lower, in the bulk or at the interface, in none of 20 random cases, and on the faces in 4 of 20. None of those tests had a compound wire or SiO2. An added guest in a conducting compound has many forms. The perfect crystal's energy, from which a segregation energy counts, is corrected to a cell of 432 sites, by r²SCAN's change there, in every method. Too few measurements could be compared to pass or fail our segregation energies at interfaces. Against the only one, a loosely measured enthalpy at Al's interface with Al₂O₃, r²SCAN bound the guest too weakly, by 57% of the measured size."}], "members": [{"member": "H as an interstitial", "note": "In r²SCAN, at the interface, the cell without the guest is magnetic, which may be an artefact.", "r²SCAN": -2.73, "PBEsol": -2.48, "RPBE": -2.38}, {"member": "B as an interstitial", "note": "In r²SCAN, at the interface, the cell without the guest is magnetic, which may be an artefact.", "r²SCAN": -6.04, "PBEsol": -5.73, "RPBE": -5.27}, {"member": "C as an interstitial", "note": "In r²SCAN, at the interface, the cell without the guest is magnetic, which may be an artefact.", "r²SCAN": -4.97, "PBEsol": -4.6, "RPBE": -4.35}, {"member": "N as an interstitial", "note": "In r²SCAN, at the interface, the cell without the guest is magnetic, which may be an artefact.", "r²SCAN": -3.55, "PBEsol": -3.2, "RPBE": -3.04}, {"member": "O as an interstitial", "note": "A form that counts at the interface moves three or more of the host's atoms by over 0.6 Å in this narrow cell, so its energy may depend on the coverage. In r²SCAN, at the interface, the cell without the guest is magnetic, which may be an artefact.", "r²SCAN": -4.02, "PBEsol": -3.61, "RPBE": -3.54}, {"member": "F as an interstitial", "note": "In r²SCAN, at the interface, the cell without the guest is magnetic, which may be an artefact. In PBEsol, at the interface, there's no value. Another form or spin state lies over 0.05 eV below r²SCAN's lowest there, in that method.", "r²SCAN": -5.69, "RPBE": -5.24}], "agreement": {"margin": 0.05, "all methods": {"on_each_member's_sign": {"agree": 6, "disagree": 0}, "on_each_pair's_order": {"agree": 14, "disagree": 0, "too_close_to_tell": 1}}, "RPBE against r²SCAN": {"on_each_member's_sign": {"agree": 6, "disagree": 0}, "on_each_pair's_order": {"agree": 14, "disagree": 0, "too_close_to_tell": 1}, "mean_difference": 0.53, "mean_absolute_difference_as_percent_of_the_mean_size": 11.8, "mean_absolute_difference_in_changes_between_members_as_percent_of_their_mean_size": 11.0}, "PBEsol against r²SCAN": {"on_each_member's_sign": {"agree": 5, "disagree": 0}, "on_each_pair's_order": {"agree": 10, "disagree": 0}, "mean_difference": 0.338, "mean_absolute_difference_as_percent_of_the_mean_size": 7.9, "mean_absolute_difference_in_changes_between_members_as_percent_of_their_mean_size": 4.7}}}, {"quantity": "change in the ideal work of separation, in eV for each guest, when the interface is parted into two free faces, with the guest on the face of the wire", "methods_and_checks": ["r²SCAN relaxations, from a learned potential's search, with the other methods as single points on those structures, scaled to their own lattices. They're at 0 K, with one guest in a small periodic cell. A guest is kept to its named sort of site, in the bulk too, though it may prefer another. In our tests on 6 cases at interfaces, twice the area moved the lowest segregation energy by 0.04 eV on average (8% of the mean size, and at most 0.11 eV), and the change in the work of separation by 0.07 eV on average (8% of the mean size, and at most 0.18 eV). Harder searches on other potentials found a form over 0.05 eV lower, in the bulk or at the interface, in none of 20 random cases, and on the faces in 4 of 20. None of those tests had a compound wire or SiO2. An added guest in a conducting compound has many forms. This sort missed its lab check, of the sign of a guest's effect on adhesion. With the guest in the lowest form that counted on either face, r²SCAN (in some cases r²SCAN+rVV10) had the right sign in 12 of 13 cases where it lowers a measured adhesion, and in 6 of 11 where it raises one (3 of 11 before we found values on oxides' faces unsound, and stopped counting them). With the guest kept on the wire's face those were 9 of 13 and 9 of 11. Most of the measurements are loose, and a bare face can be far more reactive than a real one."], "members": [{"member": "H as an interstitial", "note": "In r²SCAN, at the interface, the cell without the guest is magnetic, which may be an artefact. Relaxed again without the guest, the host of the form on the IrAl ends in another form, 0.84 eV below the clean parted cell in r²SCAN. The guest's energies there count from that host. If it takes that form only once the guest has gone, they're too high by as much. The clean IrAl parts more easily within itself, so this isn't where the joint would break, and its own atoms may also gain by staying on the other face. So its faces are metastable, and the value of a guest that disturbs them is unsure by up to about 1.8 eV. The bare oxygen-rich face is far more reactive than a real one, and the lowest way of pairing its oxygens wasn't searched for.", "r²SCAN": 0.16, "PBEsol": 0.14, "RPBE": 0.1}, {"member": "B as an interstitial", "note": "In r²SCAN, at the interface, the cell without the guest is magnetic, which may be an artefact. The clean IrAl parts more easily within itself, so this isn't where the joint would break, and its own atoms may also gain by staying on the other face. So its faces are metastable, and the value of a guest that disturbs them is unsure by up to about 1.8 eV. The bare oxygen-rich face is far more reactive than a real one, and the lowest way of pairing its oxygens wasn't searched for.", "r²SCAN": 0.79, "PBEsol": 1.07, "RPBE": 0.7}, {"member": "C as an interstitial", "note": "In r²SCAN, at the interface, the cell without the guest is magnetic, which may be an artefact. The clean IrAl parts more easily within itself, so this isn't where the joint would break, and its own atoms may also gain by staying on the other face. So its faces are metastable, and the value of a guest that disturbs them is unsure by up to about 1.8 eV. The bare oxygen-rich face is far more reactive than a real one, and the lowest way of pairing its oxygens wasn't searched for.", "r²SCAN": 0.68, "PBEsol": 0.88, "RPBE": 0.51}, {"member": "N as an interstitial", "note": "In r²SCAN, at the interface, the cell without the guest is magnetic, which may be an artefact. The clean IrAl parts more easily within itself, so this isn't where the joint would break, and its own atoms may also gain by staying on the other face. So its faces are metastable, and the value of a guest that disturbs them is unsure by up to about 1.8 eV. The bare oxygen-rich face is far more reactive than a real one, and the lowest way of pairing its oxygens wasn't searched for.", "r²SCAN": -0.82, "PBEsol": -0.72, "RPBE": -0.92}, {"member": "O as an interstitial", "note": "A form that counts at the interface moves three or more of the host's atoms by over 0.6 Å in this narrow cell, so its energy may depend on the coverage. In r²SCAN, at the interface, the cell without the guest is magnetic, which may be an artefact. The clean IrAl parts more easily within itself, so this isn't where the joint would break, and its own atoms may also gain by staying on the other face. So its faces are metastable, and the value of a guest that disturbs them is unsure by up to about 1.8 eV. The bare oxygen-rich face is far more reactive than a real one, and the lowest way of pairing its oxygens wasn't searched for.", "r²SCAN": -1.84, "PBEsol": -1.88, "RPBE": -1.95}, {"member": "F as an interstitial", "note": "In r²SCAN, at the interface, the cell without the guest is magnetic, which may be an artefact. In PBEsol, at the interface, there's no value. Another form or spin state lies over 0.05 eV below r²SCAN's lowest there, in that method. The clean IrAl parts more easily within itself, so this isn't where the joint would break, and its own atoms may also gain by staying on the other face. So its faces are metastable, and the value of a guest that disturbs them is unsure by up to about 1.8 eV. The bare oxygen-rich face is far more reactive than a real one, and the lowest way of pairing its oxygens wasn't searched for.", "r²SCAN": -1.58, "RPBE": -1.78}], "agreement": {"margin": 0.05, "all methods": {"on_each_member's_sign": {"agree": 6, "disagree": 0}, "on_each_pair's_order": {"agree": 15, "disagree": 0}}, "RPBE against r²SCAN": {"on_each_member's_sign": {"agree": 6, "disagree": 0}, "on_each_pair's_order": {"agree": 15, "disagree": 0}, "mean_difference": -0.122, "mean_absolute_difference_as_percent_of_the_mean_size": 12.4, "mean_absolute_difference_in_changes_between_members_as_percent_of_their_mean_size": 4.5}, "PBEsol against r²SCAN": {"on_each_member's_sign": {"agree": 5, "disagree": 0}, "on_each_pair's_order": {"agree": 10, "disagree": 0}, "mean_difference": 0.104, "mean_absolute_difference_as_percent_of_the_mean_size": 14.9, "mean_absolute_difference_in_changes_between_members_as_percent_of_their_mean_size": 12.7}}}]}